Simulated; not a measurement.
{"formula": "Sc5IrGa2", "space_group": "I4/mcm", "property": "Mössbauer parameters", "of": {"nucleus": "193Ir"}, "method": {"name": "r²SCAN", "program": "dft", "known_error": "These runs use's own PAW data, which differ from the ground state's."}, "notes": ["Spin–orbit coupling is left out, which can move the gradients at and beside Ir. In our tests it moved some heavy elements' by next to nothing, and Bi's in Bi₂Se₃ by over half."], "values": {"sites": {"Ir": {"isomer_shift_mm_per_s": 1.91, "quadrupole_splitting_mm_per_s": -1.16, "Vzz_1e21_V_per_m2": -7.52, "asymmetry": 0, "Vzz_axis": "along c"}}}, "structure": {"cell": {"a": 6.914, "c": 13.486}, "sites": [["Sc", "4c", 0, 0, 0], ["Sc", "16l", 0.1763, 0.6763, 0.1495], ["Ir", "4a", 0, 0, 0.25], ["Ga", "8h", 0.3757, 0.8757, 0]], "relaxed_in": "r²SCAN", "starting_structure": "a calculated one from the Alexandria database"}, "ground_state": {"method": "r²SCAN", "program": "dft", "energy_above_hull_meV_per_atom": 78, "magnetic_order": "none"}, "notes_on_the_results": {"notes": ["The parameters are for atoms at rest. Velocities are for the γ ray of 73 keV. The splitting has the sign of eQVzz, for the ground level's tabulated quadrupole moment Q of +751 mb (Stone, IAEA, INDC(NDS)-0833, 2021).", "By Löwdin's projections in the DFT code, Ir's d orbitals hold 8.17 electrons, and dxy + dx²−y² − (dxz + dyz)/2 − dz² is −0.04, with z along the axis of Vzz. These counts move charge from anions to cations, so they compare only between sites with like neighbours, and to about 0.03 electron. A positive imbalance makes Vzz more positive, but uneven p orbitals, which aren't counted, often outweigh it.", "The isomer shift is against Ir metal, from the density at the nucleus by a straight line that is fitted to the measured shifts of 7 sites. So few sites make the known error itself unsure, and five of them are complex ions, which we calculated in salts of our own choice."]}, "run_times": {"this_property": ["r²SCAN single point with electric field gradients (16 atoms, 600 k-points): 1.9 min on 4 vCPUs (Intel Xeon).", "r²SCAN single point with electric field gradients on a coarser k-mesh as a check (16 atoms, 245 k-points): 68 s on 4 vCPUs (Intel Xeon).", "r²SCAN single point (16 atoms, 245 k-points): 60 s on 4 vCPUs (Intel Xeon).", "Together these used 16 vCPU-minutes."]}}